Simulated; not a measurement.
{"property": "how strain changes a hop's barrier", "host": "β-Si3N4", "formula": "Si3N4", "defect": "an interstitial Br", "symbol": "Br_i", "method": "Plane-wave PAW DFT, in a supercell of 168 sites with one k-point away from Γ, Gaussian smearing of 0.01 eV and no symmetry, at 0 K and without vibrations, dispersion or spin–orbit coupling. The starts are the lowest form and the highest saddle of the lowest path for long-range travel that a search with elastic bands had found in r²SCAN, without strain and with an older build. r²SCAN relaxed the atoms to 0.005 eV/Å without strain, and to 0.01 at each strain of the series. The saddle, to twice those forces, came from a minimum-mode search that tested its curvature and order once but not its ends, and was mostly followed by relaxations across that mode and our own Newton steps along it. HSE06 and PBEsol each moved the atoms again, without strain. Each method has its own lattice and elastic constants, and its cutoff's middle is 570 eV in r²SCAN, 510 eV in HSE06 and 510 eV in PBEsol. Each relaxed cell was searched for lower electronic states. A strained one starts from the unstrained structure and magnetic order, so another form may come lower under strain. Dipoles come from the stress less the perfect supercell's, averaged over the defect's own symmetry. Charged formation energies have Kumagai and Oba's correction, with r²SCAN's static permittivity and its slope in the strain. Their dipoles take the band edge's own slope, in place of the program's estimated offset. A barrier is a plain difference of energies.", "known_error": "This kind missed its check against measurements. The main methods missed five measured migration volumes, all small, by 93% of their mean size on average. Only one was in a host with a gap, germanium, where r²SCAN has the right sign but over twice the size. No saddle's anisotropy was checked. A migration volume can depend on the supercell's size, mostly in oxides and Ge. In r²SCAN a larger supercell changed 13 of 77 migration volumes by over 10% and 0.5 Å³, with a median of 19% among those. Ten of them were among the 32 in oxides, and two among the five in Ge.", "definitions": "Strain and stress are positive in tension. The conventional cell's a lies along x and its b in the plane of x and y, and tensors are listed as xx, yy, zz, yz, xz and xy. The elastic dipole is minus the formation energy's slope in the strain, with the atoms' chemical potentials fixed. The relaxation volume is that energy's slope in the pressure, where 1 Å³ is 6.24 meV/GPa. It's the crystal's change of volume at a fixed number of sites. An atom's listed neighbours are only its nearest, and may leave out bonds that are over about a tenth longer. A charged defect's values depend on where its electrons go, and have the Fermi level tied to the valence band's top unless they name the conduction band. Where a strain splits either edge, dipoles and slopes take its mean. The barrier is the saddle's energy over the lowest form's, which needn't lie beside it, and leaves out the defect's formation. The migration dipole is the saddle's less the mean over the lowest form's orientations, and a positive migration volume means that pressure raises the barrier. Under biaxial strain the crystal is a film on the named plane with a free face, and under uniaxial stress a bar along the named direction with free sides, both by linear elasticity. Slopes are for the printed orientation under each equivalent plane or direction. The series takes at each sign the one that lowers the energy most, as if the defect could turn, and does so for the form and the saddle separately, so it gives the easiest copy of this hop, which needn't be enough for long-range travel. The barrier's slopes hold only while a strain splits the lowest form's orientations by less than kT.", "notes": ["This charge needn't be the stable one at a given Fermi level.", "Without strain, one such path runs only along one line, or any equivalent one, and the search found none as low that spreads further."], "host_crystal": {"space_group": "P6_3/m", "a_b_c_Å": {"r²SCAN": [7.605, 7.605, 2.906], "HSE06": [7.598, 7.598, 2.903], "PBEsol": [7.624, 7.624, 2.91]}, "volume_per_atom_Å3": {"r²SCAN": 10.4, "HSE06": 10.36, "PBEsol": 10.46}, "bulk_modulus_GPa": {"r²SCAN": 254, "HSE06": 257, "PBEsol": 241}, "elastic_constants_in_r²SCAN_GPa": {"C11": 436, "C12": 197, "C13": 113, "C33": 569, "C44": 109, "C66": 120}, "band_gap_eV": {"r²SCAN": 4.99, "HSE06": 5.78, "PBEsol": 4.18}, "gap_under_pressure_meV_per_GPa": {"r²SCAN": 14.4, "HSE06": 13.8, "PBEsol": 13.3}}, "lowest_form": {"charge": 1, "net_spin_μB": 0, "structure_in_r²SCAN": {"point_group_within_0.1_Å": "m", "in_words": "One Br lies between the sites, with 1 N at 1.96 Å.", "nearest_atoms_Å": ["Br 0.00 0.00 0.00", "N -0.84 1.77 0.00"]}, "Bader_charges_and_volumes_in_r²SCAN": "Br +0.11 e and 19.7 Å³; the perfect host's N -2.41 e and 15.9 Å³; the perfect host's Si +3.22 e and 3.1 Å³", "elastic_dipole_eV": {"r²SCAN": [19.5, 11.0, 3.3, 0.0, 0.0, 1.9], "HSE06": [19.2, 10.3, 3.1, 0.0, 0.0, 1.6], "PBEsol": [16.6, 9.2, 3.0, 0.0, 0.0, 1.4]}, "relaxation_volume_Å3": {"r²SCAN": 7.3, "HSE06": 7.0, "PBEsol": 6.6}, "relaxation_volume_with_the_Fermi_level_at_the_conduction_band_Å3": {"r²SCAN": 9.6, "HSE06": 9.2, "PBEsol": 8.7}}, "saddle": {"charge": 1, "net_spin_μB": 0, "structure_in_r²SCAN": {"point_group_within_0.1_Å": "-1", "in_words": "One Br lies between the sites, with 2 N at 2.31 Å and 4 N at 2.72 to 2.73 Å.", "nearest_atoms_Å": ["Br 0.00 0.00 0.00", "N -2.21 0.18 0.65", "N 2.21 -0.18 -0.65", "N -1.12 2.37 -0.74", "N -1.45 -2.18 -0.75", "N 1.45 2.18 0.75", "N 1.11 -2.37 0.74"]}, "Bader_charges_and_volumes_in_r²SCAN": "Br +0.06 e and 19.7 Å³", "elastic_dipole_eV": {"r²SCAN": [6.1, 20.4, 1.5, -2.3, 3.8, 5.0], "HSE06": [4.4, 19.8, 1.0, -2.4, 4.0, 5.8], "PBEsol": [4.6, 17.2, 1.3, -2.1, 3.5, 4.8]}, "relaxation_volume_Å3": {"r²SCAN": 6.1, "HSE06": 5.4, "PBEsol": 5.3}, "relaxation_volume_with_the_Fermi_level_at_the_conduction_band_Å3": {"r²SCAN": 8.4, "HSE06": 7.6, "PBEsol": 7.4}}, "hop": {"largest_moves_between_its_ends": "Br by (-0.6, 0.1, 1.4) Å", "barrier_eV": {"r²SCAN": 0.33, "HSE06": 0.43, "PBEsol": 0.25}, "migration_dipole_eV": {"r²SCAN": [-9.1, 5.1, -1.8, -2.3, 3.8, 5.0], "HSE06": [-10.3, 5.1, -2.1, -2.4, 4.0, 5.8], "PBEsol": [-8.3, 4.3, -1.7, -2.1, 3.5, 4.8]}, "migration_volume_Å3": {"r²SCAN": -1.2, "HSE06": -1.5, "PBEsol": -1.3}, "slopes_of_the_barrier": {"meV_per_%_of_biaxial_strain": {"(0 0 1)": {"r²SCAN": 33, "HSE06": 44, "PBEsol": 33}}, "meV_per_%_of_strain_under_uniaxial_stress": {"[1 0 0]": {"r²SCAN": 111, "HSE06": 122, "PBEsol": 99}, "[1 1 0]": {"r²SCAN": -103, "HSE06": -114, "PBEsol": -95}, "[0 1 0]": {"r²SCAN": 20, "HSE06": 29, "PBEsol": 24}}}, "classical_rates_with_an_assumed_prefactor_of_1e13_per_s": {"at_400_°C": {"log10_of_hops_per_s": {"r²SCAN": 10.5, "HSE06": 9.8, "PBEsol": 11.2}, "factor_at_1_GPa_of_pressure": {"r²SCAN": 1.1, "HSE06": 1.2, "PBEsol": 1.1}, "range_of_the_methods_in_decades": 1.4}, "at_1000_°C": "A method's barrier is under 3 kT, so such a rate doesn't apply."}}, "agreement_of_the_methods": "Each of the defect's volumes and slopes has 3 methods. Of the 9 that aren't close to zero, they agree on every sign, and their range is a median 16% of the largest size.", "series_in_r²SCAN": {"hydrostatic_pressure": {"volume_change_%": [-1.5, 0.0, 1.5], "pressure_GPa": [3.93, 0.0, -3.69], "lowest_form": {"mean_distance_from_Br_to_its_1_nearest_N_Å": [1.96, 1.961, 1.962]}, "saddle": {"mean_distance_from_Br_to_its_2_nearest_N_Å": [2.3, 2.312, 2.324]}, "barrier_eV": [0.302, 0.331, 0.36]}, "biaxial_strain_on_(0 0 1)": {"strain_%": [-2.0, -1.0, 0.0, 1.0, 2.0], "stress_GPa": [-12.22, -6.0, 0.0, 5.76, 11.26], "volume_change_per_unit_strain": 1.6, "lowest_form": {"mean_distance_from_Br_to_its_1_nearest_N_Å": [1.955, 1.959, 1.961, 1.964, 1.965]}, "saddle": {"mean_distance_from_Br_to_its_2_nearest_N_Å": [2.274, 2.293, 2.312, 2.331, 2.35]}, "barrier_eV": [0.262, 0.298, 0.331, 0.363, 0.394]}, "uniaxial_stress_along_[1 0 0]_unless_another_is_named": {"strain_%": [-1.0, 0.0, 1.0], "stress_GPa": [-3.38, 0.0, 3.43], "volume_change_per_unit_strain": 0.46, "lowest_form": {"direction": ["[0 1 0]", null, "[1 0 0]"], "mean_distance_from_Br_to_its_1_nearest_N_Å": [1.958, 1.961, 1.957]}, "saddle": {"direction": ["[1 0 0]", null, "[1 1 0]"], "mean_distance_from_Br_to_its_2_nearest_N_Å": [2.289, 2.312, 2.297]}, "barrier_eV": [0.274, 0.331, 0.29]}}, "run_times": ["r²SCAN relaxation and search for lower states of the perfect supercell, in the DFT code (168 atoms): 95 s on 8 vCPUs (AMD EPYC).", "r²SCAN relaxation and search for lower states, in the DFT code (169 atoms): 127 s on 8 vCPUs (AMD EPYC).", "r²SCAN relaxations and searches for lower states under strain of the perfect supercell, in the DFT code, 5 runs (168 atoms): 158 to 314 s each on 8 vCPUs (AMD EPYC).", "r²SCAN relaxations and searches for lower states under strain, in the DFT code (169 atoms): 577 s on 8 vCPUs (AMD EPYC).", "r²SCAN saddle search and search for lower states, in the DFT code (169 atoms): 475 s on 8 vCPUs (AMD EPYC).", "r²SCAN saddle searches and searches for lower states under strain, in the DFT code (169 atoms): 696 s on 8 vCPUs (AMD EPYC).", "HSE06 relaxation and search for lower states of the perfect supercell, in the DFT code (168 atoms): 25 s on one H200.", "HSE06 relaxation and search for lower states, in the DFT code (169 atoms): 1,321 s on 8 vCPUs (Intel Xeon).", "HSE06 saddle search and search for lower states, in the DFT code (169 atoms): 2,280 s on 8 vCPUs (Intel Xeon).", "PBEsol relaxation and search for lower states of the perfect supercell, in the DFT code (168 atoms): 61 s on 8 vCPUs (AMD EPYC).", "PBEsol relaxation and search for lower states, in the DFT code (169 atoms): 152 s on 8 vCPUs (Intel Xeon).", "PBEsol saddle search and search for lower states, in the DFT code (169 atoms): 191 s on 8 vCPUs (Intel Xeon)."]}